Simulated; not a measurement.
{"formula": "LaAgAl", "space_group": "Pnma", "property": "relaxed structure and formation energy", "method": {"name": "r²SCAN", "program": "dft", "known_error": "On alloys and other crystals with few anions or none in our tests, it missed measured formation enthalpies by 0.05 eV per atom and volumes by 1.5% on average. Its competing phases and elements may have used any of our builds. Put on one zero, their energies agreed within 0.13 meV per atom in nine of ten, but about one magnetic run in fifty ended in another state."}, "notes": ["A learned potential took the relaxation's first steps, and DFT finished it. No distortion of lower symmetry was looked for, except any that an order of spins or orbitals brings, so the crystal may be unstable against one.", "The hull is built from a list of measured and predicted phases of these elements, in the same method. Most of those were relaxed by a learned potential and then loosely by DFT, which in a few left the potential's cell as it was.", "In our tests the cohesive energies of 22 transition metals missed by 0.4 eV per atom on average, and a compound carries its elements' errors in proportion.", "The states at the Fermi level are averaged over about 0.1 eV.", "The formation energy is relative to double hcp La, fcc Ag and fcc Al."], "values": {"formation_energy_eV_per_atom": -0.4, "energy_above_hull_meV_per_atom": 38, "cohesive_energy_eV_per_atom": 3.86, "band_gap_eV": 0.0, "states_at_fermi_level_per_eV_per_atom": 0.78, "unenhanced_sommerfeld_coefficient_mJ_per_K2_per_mol_of_atoms": 1.83, "density_g_per_cm3": 6.36, "volume_Å3_per_atom": 23.81, "magnetic_order": "none", "dimensions_of_bonding": 3, "is_polar": false, "nearest_neighbours_Å": {"Ag–Al": 2.69, "La–Ag": 3.18}, "neighbours": {"La": "6 Ag at 3.18 to 3.64 Å, 6 Al at 3.30 to 3.47 Å and 4 La (2 at 3.75 and 2 at 4.03 Å)", "Ag": "4 Al (1 at 2.69, 2 at 2.75 and 1 at 2.84 Å) and 6 La at 3.18 to 3.64 Å", "Al": "4 Ag (1 at 2.69, 2 at 2.75 and 1 at 2.84 Å) and 6 La at 3.30 to 3.47 Å"}, "shortest_distances_of_other_pairs_Å": {"Ag–Ag": 3.92, "Al–Al": 3.98}, "lowest_mixture_of_other_formulas": [{"formula": "LaAg2", "space_group": "Imma", "share_of_atoms": 0.5, "formation_energy_eV_per_atom": -0.3, "structure_is_from": "the Materials Project"}, {"formula": "LaAl2", "space_group": "Fd-3m", "share_of_atoms": 0.5, "formation_energy_eV_per_atom": -0.541, "structure_is_from": "the Materials Project"}], "energy_above_that_mixture_meV_per_atom": 20}, "structure": {"cell": {"a": 7.851, "b": 4.798, "c": 7.585}, "sites": [["La", "4c", 0.0141, 0.25, 0.1895], ["Ag", "4c", 0.3202, 0.25, 0.915], ["Al", "4c", 0.182, 0.25, 0.591]], "relaxed_in": "r²SCAN", "before_relaxation": {"source": "a calculated one from the Alexandria database", "space_group": "Pnma", "cell": {"a": 7.822, "b": 4.801, "c": 7.676}, "sites": [["La", "4c", 0.0129, 0.25, 0.192], ["Ag", "4c", 0.3178, 0.25, 0.9144], ["Al", "4c", 0.1828, 0.25, 0.5894]]}}, "notes_on_the_results": {"notes": ["The crystal lies 38 meV per atom above another structure of this formula, one built by analogy with a form of LaAuAl, in space group Imm2. That structure has a formation energy of −0.439 eV per atom and 24.2 Å³ per atom, and is listed with 6 atoms in its primitive cell. On its own mesh of k-points, that structure's gap is zero in r²SCAN.", "The relaxed crystal is itself among the listed phases, one built by analogy with a form of LaAuAl.", "No lower state came from starting with parallel or opposed spins."]}, "run_times": {"relaxation_and_ground_state": ["The learned potential PET-MAD, first guess at the structure, which DFT may not use (12 atoms): 19 s on 4 vCPUs (AMD EPYC).", "r²SCAN single point, 7 runs (12 atoms): from 18 s (45 k-points, spin-polarised) to 89 s (128 k-points, spin-polarised, light settings) on 4 vCPUs, summing to 5.5 min.", "r²SCAN single point, 4 runs: from 7 s (12 atoms, 320 k-points) to 21 s (24 atoms, 64 k-points, spin-polarised, light settings) on 16 vCPUs (AMD EPYC), summing to 58 s.", "r²SCAN relaxation (12 atoms, 128 k-points, 6 steps): 10 s on 16 vCPUs (AMD EPYC).", "r²SCAN single point with band energies (12 atoms, 160 k-points, bands at 141 k-points): 10 s on 16 vCPUs (AMD EPYC).", "Together these used 44 vCPU-minutes."]}}